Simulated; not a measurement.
{"material": "amorphous Si₉₃O₇ at 2.376 g/cm³", "nominal_atomic_percent": {"O": 7.0, "Si": 93.0}, "how_its_cells_were_made": "Learned potentials (NEPs) cooled 6 melts of about 100 atoms (starting temperature 1900 to 2200 K) at 3.3 to 14 K/ps, at the stated density. Of several coolings of each, the amorphous one of lowest energy was annealed by the learned potential PET-MAD. The amorphous ones were 6 from NEP89. VASP, in r²SCAN+rVV10 without spin, then relaxed each glass's atoms at 0 K. Springs hindered gas molecules from forming while it was hot. The density is an input. So fast a quench leaves far more dangling bonds than a real film has, and the composition may really crystallise or unmix.", "cell": "Number 2 of 6. One cell's values scatter about the glass's.", "atoms_in_the_cell": {"O": 7, "Si": 93}, "structure": {"method": "A learned potential's quench, last relaxed in r²SCAN+rVV10 by our DFT code.", "cubic_cell_side_angstrom": 12.394, "positions_angstrom": {"O": [[2.66, 2.72, 4.92], [4.89, 10.26, 4.2], [4.53, 2.12, 3.18], [3.5, 10.66, 6.44], [6.33, 1.8, 5.13], [6.17, 12.34, 3.29], [4.16, 0.25, 4.97]], "Si": [[11.57, 4.1, 8.27], [7.84, 5.82, 0.27], [7.84, 10.34, 5.46], [11.85, 0.99, 11.98], [11.33, 1.79, 8.4], [4.32, 3.09, 9.39], [6.95, 0.32, 0.33], [9.96, 10.72, 7.79], [0.18, 4.39, 6.18], [5.08, 3.91, 11.4], [9.1, 3.55, 2.25], [6.39, 10.73, 3.68], [12.08, 11.48, 4.25], [11.84, 10.46, 6.39], [2.01, 9.37, 8.92], [7.15, 6.83, 5.03], [1.11, 5.09, 9.19], [8.87, 3.12, 11.19], [11.21, 1.29, 4.5], [6.57, 5.6, 10.7], [3.06, 2.89, 3.32], [11.41, 8.13, 10.16], [11.57, 9.66, 0.97], [1.25, 7.34, 9.83], [2.39, 12.09, 1.55], [6.69, 9.09, 2.01], [1.44, 2.22, 11.75], [8.52, 7.72, 1.39], [5.24, 7.38, 9.98], [1.24, 4.47, 11.43], [9.14, 6.91, 3.59], [9.49, 5.07, 7.96], [1.61, 1.85, 1.74], [8.32, 9.75, 10.58], [6.99, 4.16, 1.68], [3.31, 7.25, 3.56], [10.43, 10.43, 2.87], [11.8, 3.56, 4.2], [3.93, 9.75, 7.74], [3.04, 4.38, 7.97], [0.64, 11.32, 0.03], [1.23, 1.11, 8.06], [1.85, 10.8, 3.43], [3.95, 6.02, 6.58], [8.1, 12.18, 10.64], [6.83, 2.62, 12.37], [6.96, 0.25, 8.61], [8.47, 12.19, 6.87], [9.79, 1.38, 2.67], [5.42, 5.17, 2.98], [7.07, 8.47, 6.71], [10.29, 11.39, 11.69], [6.37, 2.55, 8.4], [9.95, 1.61, 6.47], [12.1, 5.43, 0.47], [2.69, 1.5, 9.92], [3.28, 5.02, 0.08], [5.07, 7.74, 7.67], [0.38, 6.66, 5.55], [9.91, 8.63, 12.02], [5.65, 7.46, 3.33], [9.73, 4.64, 4.14], [8.87, 3.72, 6.09], [9.9, 4.6, 0.3], [6.04, 9.45, 10.69], [8.6, 8.94, 8.38], [9.05, 11.94, 1.49], [5.66, 5.03, 5.32], [2.49, 7.6, 5.7], [3.66, 11.08, 4.9], [5.3, 1.05, 4.14], [11.78, 6.62, 3.46], [7.86, 4.18, 9.38], [3.2, 7.04, 11.25], [6.62, 3.09, 6.14], [11.24, 8.21, 6.34], [9.66, 8.96, 4.61], [0.12, 7.6, 1.52], [3.81, 12.04, 10.67], [11.34, 10.53, 9.68], [2.23, 10.35, 11.02], [10.1, 1.28, 10.39], [5.27, 11.07, 9.16], [2.05, 8.69, 2.27], [3.11, 8.89, 0.23], [0.73, 11.16, 8.19], [5.2, 9.77, 0.4], [10.19, 7.33, 8.26], [3.08, 5.1, 2.48], [1.99, 2.95, 6.42], [4.64, 12.01, 0.46], [0.53, 4.8, 2.57], [11.68, 2.2, 1.53]]}}, "density": {"method": "It's an input.", "g_per_cm3": 2.38}, "pressure": {"method": "The static pressure at that density, in r²SCAN+rVV10 by our DFT code.", "known_error": "It was within 1.5 GPa of VASP's in 19 films. It depends on the quench, and isn't a prediction of a deposited film's stress.", "gpa": 1.1}, "thermal_conductivity": {"method": "Calculated by the harmonic theory of Allen and Feldman, in r²SCAN+rVV10 without spin, by our plane-wave PAW DFT code. That relaxed the cell's atoms again at its volume, to 0.003 eV/Å, and found its force constants by perturbation theory, at 500 eV and the k-point (¼, ¼, ¼). They were interpolated to 4×4×4 wavevectors. The long-ranged forces of the Born charges are left out in this cell, where the filled and empty levels at that k-point, which may be a defect's, lie within 0.5 eV, and the levels there are smeared by 0.05 eV. A mode's diffusivity sums its couplings to the others by the heat flux, and we gave that sum's delta function a Gaussian's standard deviation of 1.1 meV, which is four spacings of the lower half of the modes. The modes have Bose–Einstein statistics, and the structure is frozen at every temperature. Anharmonicity, the long free paths of sound waves, any electrons' heat and a film's interfaces are left out.", "known_error": "It failed its check, and can read far too low. For 17 films of silicon nitride, silicon and carbon at room temperature, it gave a median 0.7 of the measured value, and 0.4 to 1.0 for eight in ten. It told them apart no better than one constant does. Hydrogenated silicon came out at a third of the measured value, and a bulk diamond-like carbon at under a tenth. Three carbon films read 0.8 to 1.5 at room temperature, and 0.4 to 0.9 at 100 K.", "cautions": ["Some of these results are doubtful; see the notes after them."], "at_300_k_w_per_m_k": 0.724, "along_x_y_and_z_at_300_k_w_per_m_k": [0.724, 0.744, 0.703], "by_temperature_w_per_m_k": {"100 K": 0.433, "150 K": 0.57, "200 K": 0.648, "250 K": 0.695, "300 K": 0.724, "400 K": 0.756, "500 K": 0.773, "600 K": 0.782}, "notes_on_the_results": {"cautions": ["In this cell, halving or doubling the Gaussian changes the value at 100 K by 14%."]}}, "run_times": ["r²SCAN+rVV10 relaxation, perturbation theory and Allen–Feldman sums in our DFT code (100 atoms): 1,348 s on 16 vCPUs (AMD EPYC)."]}